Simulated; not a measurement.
{"formula": "C13H18BrNO2", "space_group": "P-1", "property": "refractive index and optical absorption", "method": {"name": "r²SCAN+rVV10 by independent particles, moved to HSE06's gap, without excitons, local fields, phonons or spin–orbit coupling", "program": "dft", "known_error": "In our tests on three crystals of molecules or rare-gas atoms the refractive index was 6 to 9% too high, partly because their relaxed cells are denser than the measured ones."}, "notes": ["Local fields, which are strong in a molecule or a molecular ion, would lower the index most along its bonds, and can halve the birefringence, though they hardly changed a carbonate's.", "The onsets rest on HSE06's gap, which is too narrow in such crystals, and leave out excitons, which lower a real edge and so take back much of that error, or reverse it. In our two tests, that gap lay 0.3 and 0.4 eV above the measured edge of absorption.", "Coordinates of k are in the reciprocal axes of the conventional cell.", "The remaining notes are on the crystal's structure and ground state.", "In a crystal of molecules, the gap in r²SCAN+rVV10 was typically 35 to 45% narrower than by G₀W₀ in our tests."], "structure": {"cell": {"a": 5.469, "b": 7.281, "c": 16.75, "alpha": 92.09, "beta": 98.33, "gamma": 107.33}, "sites": [["C", "2i", 0.0042, 0.3252, 0.2169], ["C", "2i", 0.0178, 0.1662, 0.8225], ["C", "2i", 0.0445, 0.7288, 0.7059], ["C", "2i", 0.1561, 0.322, 0.3594], ["C", "2i", 0.1634, 0.8327, 0.3253], ["C", "2i", 0.2078, 0.6825, 0.9266], ["C", "2i", 0.2146, 0.7234, 0.8494], ["C", "2i", 0.2189, 0.9019, 0.2432], ["C", "2i", 0.2583, 0.4293, 0.2076], ["C", "2i", 0.4043, 0.9009, 0.3899], ["C", "2i", 0.4079, 0.4237, 0.3509], ["C", "2i", 0.447, 0.7329, 0.9888], ["C", "2i", 0.4551, 0.4768, 0.2741], ["H", "2i", 0.0088, 0.8845, 0.3435], ["H", "2i", 0.0256, 0.6122, 0.9471], ["H", "2i", 0.1111, 0.1596, 0.9494], ["H", "2i", 0.1037, 0.3228, 0.8261], ["H", "2i", 0.0902, 0.6747, 0.32], ["H", "2i", 0.1455, 0.0261, 0.0941], ["H", "2i", 0.1682, 0.102, 0.8118], ["H", "2i", 0.1834, 0.8098, 0.0829], ["H", "2i", 0.2397, 0.8081, 0.6976], ["H", "2i", 0.2919, 0.0601, 0.248], ["H", "2i", 0.3021, 0.4741, 0.1489], ["H", "2i", 0.3728, 0.8488, 0.2254], ["H", "2i", 0.3701, 0.8412, 0.4475], ["H", "2i", 0.4033, 0.7961, 0.8335], ["H", "2i", 0.3494, 0.4423, 0.7332], ["H", "2i", 0.4703, 0.0581, 0.4009], ["H", "2i", 0.4376, 0.5373, 0.5974], ["H", "2i", 0.4364, 0.143, 0.6289], ["O", "2i", 0.3335, 0.216, 0.0341], ["O", "2i", 0.4172, 0.7215, 0.0621], ["N", "2i", 0.0521, 0.8817, 0.0971], ["Br", "2i", 0.0829, 0.2514, 0.4635]], "relaxed_in": "r²SCAN+rVV10", "starting_structure": "a measured one from the Crystallography Open Database"}, "values": {"refractive_index_at_long_wavelengths": 1.76, "electronic_permittivity": 3.09, "refractive_index_at_589_nm": 1.81, "refractive_index_at_589_nm_by_polarisation": {"at 14° from b": 1.55, "at 29° from a": 1.81, "at 20° from c": 2.03}, "birefringence_at_long_wavelengths": 0.401, "birefringence_at_589_nm": 0.48, "abbe_number": 18, "onset_of_direct_absorption_at_1_per_μm_eV": 3.96, "onset_above_band_gap_eV": 0.13, "onset_of_direct_absorption_at_10_per_μm_eV": 4.06, "direct_absorption_at_589_nm_per_μm": 0, "efficiency_of_an_ideal_solar_cell_0.5_μm_thick_by_direct_absorption_percent": 0.0}, "ground_state": {"method": "r²SCAN+rVV10", "program": "dft", "energy_above_hull_meV_per_atom": 159, "magnetic_order": "none"}, "notes_on_the_results": {"notes": ["Every transition is moved up by 0.85 eV, which makes the least direct gap 3.96 eV, as in HSE06. The band gap in HSE06 is 3.82 eV, and without phonons nothing is absorbed between the two.", "The transition across r²SCAN+rVV10's least direct gap, at the zone-boundary point k = (0, 0, 0.5), is weak: its Kane energy 2|p|²/m is 0.60 eV, as a mean over polarisations. The first transition at that point whose mean Kane energy is 1 eV or more lies 0.48 eV higher.", "Some polarisation reaches 1 per μm at 3.96 eV, and at 4.65 eV all of them do, a spread of 0.69 eV. The first polarisation lies at 48° from a and the last at 12° from b, 89° apart.", "Up to 11 eV, the mean ε₂, smoothed by 0.1 eV, has 5 peaks, of which the lowest in energy and the most prominent are 3.9 at 4.3 eV, 1.3 at 7.1 eV, 1.9 at 8.8 eV and 2.6 at 10.5 eV."]}, "run_times": {"this_property": ["HSE06 single point with band energies (70 atoms, 12 k-points, bands at 6 k-points): 32 s on 32 vCPUs (Intel Xeon).", "r²SCAN+rVV10 single point with independent-particle optics (70 atoms, 30 k-points, 253 bands, k·p interpolation between the k-points): 61 s on 16 vCPUs (Intel Xeon).", "r²SCAN+rVV10 single point with independent-particle optics (70 atoms, 30 k-points, 1 k-point for the optics, 95 empty bands): 21 s on 16 vCPUs (AMD EPYC).", "Together these used 39 vCPU-minutes."]}}